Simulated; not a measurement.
{"formula": "Sc4MgPd3", "space_group": "P4/mmm", "property": "relaxed structure and formation energy", "method": {"name": "r²SCAN", "program": "dft", "known_error": "On alloys and other crystals with few anions or none in our tests, it missed measured formation enthalpies by 0.05 eV per atom and volumes by 1.5% on average. Its competing phases and elements may have used any of our builds. Put on one zero, their energies agreed within 0.13 meV per atom in nine of ten, but about one magnetic run in fifty ended in another state."}, "notes": ["A learned potential took the relaxation's first steps, and DFT finished it. No distortion of lower symmetry was looked for, except any that an order of spins or orbitals brings, so the crystal may be unstable against one.", "The hull is built from a list of measured and predicted phases of these elements, in the same method. Most of those were relaxed by a learned potential and then loosely by DFT, which in a few left the potential's cell as it was.", "In our tests the cohesive energies of 22 transition metals missed by 0.4 eV per atom on average, and a compound carries its elements' errors in proportion.", "The states at the Fermi level are averaged over about 0.1 eV.", "A label such as Pd1 counts that element's sites, in the structure's order.", "The formation energy is relative to hcp Sc (ferromagnetic in r²SCAN, unlike the real metal; the moments lower that metal by about 40 meV per Sc atom), hcp Mg and fcc Pd (ferromagnetic in r²SCAN, unlike the real metal; the moments lower that metal by about 10 meV per Pd atom).", "Our list of phases has no other structure of this formula, so none was compared."], "values": {"formation_energy_eV_per_atom": -0.665, "energy_above_hull_meV_per_atom": 45, "cohesive_energy_eV_per_atom": 4.43, "band_gap_eV": 0.0, "states_at_fermi_level_per_eV_per_atom": 0.65, "unenhanced_sommerfeld_coefficient_mJ_per_K2_per_mol_of_atoms": 1.54, "density_g_per_cm3": 5.79, "volume_Å3_per_atom": 18.77, "magnetic_order": "none", "dimensions_of_bonding": 3, "is_polar": false, "nearest_neighbours_Å": {"Sc–Pd": 2.86, "Sc–Mg": 2.94}, "neighbours": {"Sc": "6 Pd (4 at 2.86 and 2 at 2.94 Å), 2 Mg at 2.94 Å and 6 Sc (1 at 3.22, 4 at 3.34 and 1 at 3.53 Å)", "Mg": "8 Sc at 2.94 Å and 6 Pd (4 at 3.34 and 2 at 3.37 Å)", "Pd1": "8 Sc at 2.86 Å, 4 Pd at 3.34 Å and 2 Mg at 3.37 Å", "Pd2": "8 Sc at 2.94 Å, 4 Mg at 3.34 Å and 2 Pd at 3.37 Å", "Pd3": "8 Sc at 2.86 Å and 6 Pd (4 at 3.34 and 2 at 3.37 Å)"}, "lowest_mixture_of_other_formulas": [{"formula": "Sc2MgPd2", "space_group": "P4/mbm", "share_of_atoms": 0.625, "formation_energy_eV_per_atom": -0.738, "structure_is_from": "OQMD"}, {"formula": "Sc2Pd", "space_group": "Fd-3m", "share_of_atoms": 0.375, "formation_energy_eV_per_atom": -0.662, "structure_is_from": "the Materials Project"}], "energy_above_that_mixture_meV_per_atom": 45}, "structure": {"cell": {"a": 4.717, "c": 6.748}, "sites": [["Sc", "4i", 0, 0.5, 0.2613], ["Mg", "1a", 0, 0, 0], ["Pd", "1b", 0, 0, 0.5], ["Pd", "1c", 0.5, 0.5, 0], ["Pd", "1d", 0.5, 0.5, 0.5]], "relaxed_in": "r²SCAN", "before_relaxation": {"source": "a calculated one from the Alexandria database", "space_group": "P4/mmm", "cell": {"a": 4.75, "c": 6.732}, "sites": [["Sc", "4i", 0, 0.5, 0.2613], ["Mg", "1a", 0, 0, 0], ["Pd", "1b", 0, 0, 0.5], ["Pd", "1c", 0.5, 0.5, 0], ["Pd", "1d", 0.5, 0.5, 0.5]]}}, "notes_on_the_results": {"notes": ["No lower state came from starting with parallel or opposed spins."]}, "run_times": {"relaxation_and_ground_state": ["The learned potential PET-MAD, first guess at the structure, which DFT may not use (8 atoms): 11 s on 4 vCPUs (AMD EPYC).", "r²SCAN single point, 12 runs: from 8 s (8 atoms, 216 k-points, light settings) to 36 s (16 atoms, 128 k-points, spin-polarised, light settings) on 4 vCPUs (AMD EPYC), summing to 3.3 min.", "r²SCAN relaxation (8 atoms, 256 k-points, 4 steps): 19 s on 4 vCPUs (AMD EPYC).", "r²SCAN relaxation (8 atoms, 576 k-points, 4 steps): 11 s on 16 vCPUs (AMD EPYC).", "r²SCAN single point with band energies (8 atoms, 294 k-points, bands at 157 k-points): 17 s on 4 vCPUs (AMD EPYC).", "Together these used 19 vCPU-minutes."]}}